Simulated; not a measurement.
{"step": "SiH2Cl2* → SiHCl2* + H*", "face": "Rh(211)", "about": "Part of a network of reactions for the thermal atomic layer deposition of Rh on itself. The slab was cut from the crystal at rev-vdW-DF2's lattice (a = 3.811 Å), and is 8.4 Å thick, with its lowest 50% of atoms held. It has (111) terraces three atoms wide, between (100) steps. In rev-vdW-DF2's tests of this slab with Cl, CO and an adatom, a finer k-mesh than the energies' moved an energy of adsorption by up to 0.02 eV (1.3%), a wider cell (where the site was the same) by 0.006 eV (0.4%), and more held layers by 0.03 eV (1.7%), where the percentages are of those energies' mean size. The clean slab has no moment in rev-vdW-DF2, but r²SCAN+rVV10 has a magnetic state that is 2 meV an atom lower, which isn't used.", "method": "Plane-wave PAW DFT in our DFT code. rev-vdW-DF2 made the structures and vibrations, from starts that learned potentials proposed, and r²SCAN+rVV10, optB88-vdW and RPBE are single points on those structures. optB88-vdW is close kin to rev-vdW-DF2, so their agreement shows little, and RPBE has no dispersion, so it binds large fragments too weakly. A star marks what is adsorbed. Each fragment is alone in its cell on a clean face, where a film that grows is crowded and rough. Energies are electronic, with no zero-point energy unless they say so. The slab is Rh72, with its lowest 36 atoms held, in a cell of 1.07 nm² by 27.5 Å, with a dipole correction. Its k-mesh is 2×2 shifted for structures and 3×3 for energies, which are extrapolated from a Gaussian smearing of 0.2 eV. Each energy had a search for lower electronic states. rev-vdW-DF2's also tested for a magnet, and the other methods have spin only where it found one. Wavenumbers are with the slab held still, so by the reduced mass the stretch of a bond to one of its atoms is too low, by up to about half where that atom is much the lighter. Reactants and products are each at their lowest found, and apart, from runs that aren't among those timed here. For a metal complex that any cycle doses, a whole silane, H2, O2, O3 and N2O, that is only among the forms in which it lands from the gas. Free molecules and solids were relaxed in rev-vdW-DF2 too, in cells and meshes of their own, and each method has one cutoff for them and the slab. Atoms count as bonded within 1.22 times the sum of their covalent radii plus 0.1 Å, and hollows of different stacking aren't told apart.", "search": "The learned potential PET-MAD began 18 scans and 40 guesses with the bonds half made, and refined the lowest. Another learned potential climbed from 32 copies of the lowest tops. DFT tried 2 of the lowest paths, and a lower one may exist. Moves between sites and conformers are taken to be faster than the step. One calculator jumped between all these structures, which is the likely cause of any warning on its trajectory's energy.", "known_errors": ["Against 15 barriers of small molecules on Ru, Rh, Ir and NiAl, derived from measurements (three are those of functionals that match molecular beams, one of them RPBE), the mean absolute error was 0.41 eV (46% of the mean size) in rev-vdW-DF2, 0.50 (55%) in r²SCAN+rVV10, 0.35 (39%) in optB88-vdW and 0.16 (18%) in RPBE. On average rev-vdW-DF2 put the 7 from the gas 0.56 eV (77%) too low, the 5 splittings on the surface 0.29 eV (31%) too low and the 3 recombinations 0.28 eV (22%) too high. In rev-vdW-DF2, 29 differences between them of over 0.2 eV (0.87 on average) were 58% off, and 86% had the right sign. So rev-vdW-DF2 missed our pass mark (0.2 eV and 25%, with differences under 50% off and 85% right in sign). RPBE met it. Trends between faces are barely tested. No measured case had a halogen, a precursor or a large ligand, or was on Mo or a silicide.", "A random 162 steps were searched again on PET-MAD alone, about three times as hard and from another seed. In rev-vdW-DF2 its top was over 0.1 eV lower (about 14% of a typical barrier) in 24, and that much higher in 11. Only 10 of the lower ones were converged saddles that lead to the products, and those were at most 0.5 eV lower.", "As a test of the program alone, VASP made r²SCAN+rVV10 single points on the same structures for 1099 steps of smaller fragments without spin. Its barriers differed from our DFT code's by a mean 0.004 eV (0.6% of their mean size), and by at most 0.03."], "outcome": "The top is a saddle that was converged on DFT's forces, with a negative curvature along its mode. DFT relaxations from its two sides gave the structures before and after it. Those could stop at 0.05 eV/Å, so either may be a shelf and no true minimum. The saddle's mode hardly changes the reacting Si–H distance, so it's mainly another motion, such as a turn, a slide or an approach to the slab.", "top_above_the_reactants_eV": {"rev-vdW-DF2": 0.09, "r²SCAN+rVV10": 0.09, "optB88-vdW": 0.12, "RPBE": 0.26, "range": "0.17 eV, 121% of their mean size (0.03 eV without RPBE)"}, "top_above_the_free_molecule_eV": {"rev-vdW-DF2": -0.8, "r²SCAN+rVV10": -1.02, "optB88-vdW": -0.8, "RPBE": 0.39, "range": "1.41 eV, 187% of their mean size (0.22 eV without RPBE)", "signs": "differ, but only by RPBE's"}, "reaction_energy_eV": {"rev-vdW-DF2": -1.75, "r²SCAN+rVV10": -1.97, "optB88-vdW": -1.58, "RPBE": -1.71, "range": "0.39 eV, 22% of their mean size (0.39 eV without RPBE)", "signs": "agree"}, "rates": {"about": "By transition-state theory, at kT/h over the highest in free energy of the top and the two sides, with no tunnelling, diffusion or count of equivalent paths. Where two fragments meet, a constant is per site, and is to be multiplied by both coverages. The adsorbate's atoms vibrate harmonically on a rigid slab, with imaginary modes and those under 50 cm⁻¹ raised to that, which understates the entropy of what is loosely bound.", "°C": [200, 300, 400], "forward": {"rev-vdW-DF2_zero_point_change_to_the_top_eV": -0.06, "rev-vdW-DF2_prefactor_over_the_top_at_300_°C_per_s": "4.0e+12", "log10_rate_constant_per_s": {"rev-vdW-DF2": [12.3, 12.3, 12.4], "r²SCAN+rVV10": [12.3, 12.4, 12.4], "optB88-vdW": [11.9, 12.1, 12.2], "RPBE": [10.4, 10.8, 11.1], "range": [1.9, 1.6, 1.3], "range_without_RPBE": [0.4, 0.3, 0.2]}}, "backward": {"rev-vdW-DF2_zero_point_change_to_the_top_eV": 0.0, "rev-vdW-DF2_prefactor_over_the_top_at_300_°C_per_s": "7.5e+12", "log10_rate_constant_per_s": {"rev-vdW-DF2": [-6.7, -3.3, -0.9], "r²SCAN+rVV10": [-9.0, -5.2, -2.5], "optB88-vdW": [-5.2, -2.1, 0.2], "RPBE": [-8.1, -4.5, -1.9], "range": [3.8, 3.1, 2.7], "range_without_RPBE": [3.8, 3.1, 2.7]}}, "from_the_gas": {"about": "Of an ideal gas that is trapped at every collision, and then either leaves or takes this step, on 15 sites a nm².", "collisions_per_site_and_s_at_10_Pa": [8000.0, 7300.0, 6700.0], "log10_chance_per_collision": {"rev-vdW-DF2": [0.0, 0.0, 0.0], "r²SCAN+rVV10": [0.0, 0.0, 0.0], "optB88-vdW": [0.0, 0.0, 0.0], "RPBE": [-7.7, -6.8, -6.2], "range": [7.7, 6.8, 6.2], "range_without_RPBE": [0.0, 0.0, 0.0]}}}, "in_rev-vdW-DF2": {"apart": {"SiH2Cl2*": "Cl to 1 Rh (×2)", "SiHCl2*": "Cl to 1 Rh (×2); Si to 3 Rh", "H*": "H to 2 Rh"}, "along_the_path": {"before": {"eV_against_the_top_on_the_structures_mesh": -0.09, "parting_Si2–H4_Å": 1.49, "bonded": "Cl to 1 Rh (×2)"}, "top": {"eV_against_the_top_on_the_structures_mesh": 0.0, "parting_Si2–H4_Å": 1.56, "bonded": "Cl to 1 Rh (×2); H to 1 Rh"}, "after": {"eV_against_the_top_on_the_structures_mesh": -3.75, "parting_Si2–H4_Å": 3.15, "bonded": "Cl to 2 Rh (×2); Si to 5 Rh; H to 3 Rh"}}, "at_the_top": {"bonds_to_the_slab_Å": {"Cl1–Rh(s)": [2.56], "H4–Rh(s)": [1.79], "Cl5–Rh(s)": [2.55]}, "own_bonds_Å": {"Cl1–Si2": 2.1, "Si2–H3": 1.49, "Si2–H4": 1.56, "Si2–Cl5": 2.11}, "bader_charge_e": 0.0, "bader_charges_e": {"Cl1": -0.69, "Si2": 2.53, "H3": -0.61, "H4": -0.53, "Cl5": -0.68}, "work_function_eV": {"clean": 5.15, "with_it": 4.62}, "d_band_centre_of_the_bonded_atoms_when_clean_eV": -1.69, "largest_move_of_a_slab_atom_Å": 0.1, "wavenumbers_cm-1": "124i 42 47 64 105 108 168 312 405 460 665 698 826 1632 2165", "structure_Å": "Cl1 0.00 0.00 2.01; Si2 2.08 -0.31 2.02; H3 2.54 0.31 3.29; H4 3.00 0.00 0.80; Cl5 2.27 -2.40 2.28; Rh(s) -0.80 -1.44 0.05; Rh(s) 3.02 1.08 -0.63; Rh(s) 1.31 -3.16 0.05"}}, "notes": ["SiH2Cl2* is taken as it lands from the gas, with no full bond from its Si to the slab. A form with one may be much lower, and may be the one in which it lands on another face.", "Past the top further bonds part, to give SiH* + 2 Cl* + H*, so the path doesn't end at the equation's products, and any backward rate follows only from detailed balance.", "In RPBE the reactant lies above the free molecule at this structure, so that method's rates here mean little."], "doubts": ["Some of these results are doubtful; see the notes after them."], "notes_on_the_results": {"doubts": ["On PET-MAD the molecule broke as it landed in 108 of 112 tries, so it probably also has a faster way to split than this one."]}, "run_times": ["a search for a fragment's poses with the learned potential PET-MAD (77 atoms): 849 s on 16 vCPUs (AMD EPYC).", "a search for a step's saddles with the learned potential PET-MAD (77 atoms): 1,674 s on 16 vCPUs (AMD EPYC).", "rev-vdW-DF2 search for a saddle and its ends in our DFT code, with the learned potential PET-MAD choosing the steps (77 atoms): 2,571 s on 16 vCPUs (AMD EPYC).", "rev-vdW-DF2 relaxation of a slab in our DFT code (72 atoms): 34 s on 16 vCPUs (AMD EPYC).", "rev-vdW-DF2 single point on a slab in our DFT code, with a search for lower electronic states, 3 runs (72 to 77 atoms): 21 to 1,526 s each on 16 vCPUs (AMD EPYC, Intel Xeon).", "r²SCAN+rVV10 single point on a slab in our DFT code, with a search for lower electronic states, 2 runs (72 to 77 atoms): 139 to 253 s each on 16 vCPUs (AMD EPYC, Intel Xeon).", "optB88-vdW single point on a slab in our DFT code, with a search for lower electronic states, 2 runs (72 to 77 atoms): 38 to 71 s each on 16 vCPUs (AMD EPYC).", "RPBE single point on a slab in our DFT code, with a search for lower electronic states, 2 runs (72 to 77 atoms): 29 to 58 s each on 16 vCPUs (AMD EPYC).", "searches for saddles and their ends with a learned potential, and not DFT (77 atoms): 46 s on one shared H100.", "rev-vdW-DF2 force constants of an adsorbate by finite differences in our DFT code (77 atoms): 2,101 s on 16 vCPUs (Intel Xeon)."]}